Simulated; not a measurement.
{"formula": "MoN2", "space_group": "P6_3/mmc", "property": "surface energy and band edges", "of": {"face": "(0 0 0 1)", "termination": "N, with Mo at 1.24 Å beneath it as cut"}, "method": {"name": "r²SCAN on a slab, with HSE06 for the band edges that are marked so", "program": "dft", "known_error": "In our tests on ten faces, ionisation energies were on average 0.4 eV off in HSE06 and 0.8 in r²SCAN, and up to 1.1 and 1.7 too low (MgO), and seven faces' affinities 0.3 and 0.4 eV off on average, and up to 0.9 and 1.2; the surface energy is untested."}, "notes": ["The band edges given are the crystal's own.", "Broken N–N bonds may be left dangling, and a face that rebonds can have a far lower energy and other band edges.", "The surface stress is rough: in our test on one face of a metal, it went from 0.8 to 1.9 N/m with the mesh and the thickness.", "The cut breaks 13.6 N–N (1.38 Å) bonds per nm², for the two new faces together.", "The slab is bare and stoichiometric. A learned potential (PET-OMat) chose its cut and starting positions, from which r²SCAN relaxed it, with its middle held. A reconstruction may have been missed.", "The remaining notes are on the crystal's structure and ground state.", "The gap in r²SCAN is typically 20 to 30% too narrow, by our tests."], "caution": "Some of these results are doubtful; see the notes after them.", "values": {"surface_energy_J_per_m2": 2.13, "ionisation_energy_eV": 6.72, "electron_affinity_eV": 5.48, "ionisation_energy_hse06_eV": 7.01, "electron_affinity_hse06_eV": 5.43, "work_function_eV": 6.75, "gap_at_face_eV": 0.0, "tensile_surface_stress_averaged_over_directions_N_per_m": -3.6, "outer_atoms_move_out_from_slab_middle_A": {"N": -0.14}}, "structure": {"cell": {"a": 2.912, "c": 7.715}, "sites": [["Mo", "2c", "1/3", "2/3", 0.25], ["N", "4e", 0, 0, 0.0893]], "relaxed_in": "r²SCAN", "starting_structure": "a calculated one from the Open Quantum Materials Database", "slab": {"atoms": 18, "thickness_A": 23.1, "surface_cell": {"a": 2.91, "b": 2.91, "gamma": 120.0}}}, "ground_state": {"method": "r²SCAN", "program": "dft", "energy_above_hull_meV_per_atom": 32, "magnetic_order": "none"}, "notes_on_the_results": {"notes": ["The face has states of its own at the Fermi level. Moments or a larger reconstruction could open a gap and lower the energy.", "HSE06 was run on a mesh that is coarse for a slab with no gap, so its band edges are less sure."]}, "run_times": {"this_property": ["The learned potential PET-OMat, first guess at the structure, which DFT may not use (6 atoms): 9 s on 4 vCPUs (Intel Xeon).", "The learned potential PET-OMat, screening and relaxations of candidate slabs, 3 runs (at most 128 atoms): from 46 s (1 face) to 4.7 min (13 faces) on 16 vCPUs (Intel Xeon), summing to 6.5 min.", "r²SCAN relaxation in a fixed cell (12 atoms, 36 k-points, cell with vacuum, 5 steps): 8 s on 4 vCPUs (AMD EPYC).", "r²SCAN relaxation in a fixed cell, 7 runs (cell with vacuum): from 6 s (12 atoms, 169 k-points, 3 steps) to 31 s (42 atoms, 65 k-points, 5 steps) on 16 vCPUs (AMD EPYC), summing to 1.9 min.", "r²SCAN single point, 7 runs: from 5 s (12 atoms, 49 k-points, cell with vacuum) to 24 s (6 atoms, 3,458 k-points) on 4 vCPUs (AMD EPYC), summing to 96 s.", "r²SCAN single point, 5 runs (cell with vacuum): from 8 s (18 atoms, 361 k-points) to 32 s (42 atoms, 133 k-points) on 16 vCPUs (AMD EPYC), summing to 95 s.", "HSE06 single point (6 atoms, 324 k-points): 8 s on 16 vCPUs (AMD EPYC).", "r²SCAN single point with band energies, 2 runs (6 atoms, bands at 1 k-point): 4 s (324 k-points) and 4 s (147 k-points) on 4 vCPUs (AMD EPYC).", "r²SCAN single point with band energies (48 atoms, 40 k-points, bands at 27 k-points, cell with vacuum): 40 s on 16 vCPUs (AMD EPYC).", "HSE06 single point, 3 runs (cell with vacuum): from 11 s (12 atoms, 49 k-points) to 44 s (30 atoms, 21 k-points) on 16 vCPUs (AMD EPYC), summing to 95 s.", "Together these used 3.4 vCPU-hours.", "These runs were for 3 cuts of its faces together."]}}